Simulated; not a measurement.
{"formula": "Ni(N2H4)3(NO3)2", "space_group": "P-3c1", "property": "magnetic ground state among collinear orders", "method": {"name": "r²SCAN+rVV10", "program": "dft", "known_error": "On insulators without a U in our tests, it told rightly whether a magnet has a net moment or is an antiferromagnet in 124 of 135, missed measured ordered moments by 0.4 μB on average, and gave an order to 9 of 22 that really have none. Its competing phases and elements may have used one too. Put on one zero, their energies agreed within 0.13 meV per atom in nine of ten, but about one magnetic run in fifty ended in another state."}, "notes": ["The moments are spins alone, and a site's is that within a sphere whose radius is about 0.4 of its atom's shortest bond.", "Without a U, the gap in r²SCAN+rVV10 of a compound with moments on an open d shell can be several times too narrow."], "caution": "Some of these results are doubtful; see the notes after them.", "values": {"magnetic_order": "antiferromagnetic", "kind_of_order_is_decided_in_this_method": true, "net_moment_μB_per_formula_unit": 0.0, "site_moments_μB": {"Ni": [1.61, -1.61]}, "list_of_orders": [{"order": "spins opposed in all of the Ni–Ni pairs at 3.72 Å and 2/3 at 8.02 Å", "energy_meV_per_magnetic_atom": -9.7}, {"order": "the ground state's order (spins opposed in all of the Ni–Ni pairs at 3.72 Å and none at 8.02 Å)", "energy_meV_per_magnetic_atom": -9.7}, {"order": "spins opposed in half of the Ni–Ni pairs at 3.72 Å and 2/3 at 8.02 Å", "energy_meV_per_magnetic_atom": -4.9}, {"order": "spins opposed in half of the Ni–Ni pairs at 3.72 Å and none at 8.02 Å", "energy_meV_per_magnetic_atom": -4.9}, {"order": "parallel spins", "energy_meV_per_magnetic_atom": 0}]}, "structure": {"cell": {"a": 8.02, "c": 7.428}, "sites": [["Ni", "2b", 0, 0, 0], ["O", "12g", 0.1581, 0.5411, 0.1243], ["N", "4d", "1/3", "2/3", 0.1239], ["N", "12g", 0.0461, 0.2367, 0.8378], ["H", "12g", 0.006, 0.3254, 0.8999], ["H", "12g", 0.1346, 0.3238, 0.3111]], "relaxed_in": "r²SCAN+rVV10", "starting_structure": "a measured one from the Crystallography Open Database"}, "ground_state": {"method": "r²SCAN+rVV10", "program": "dft", "energy_above_hull_meV_per_atom": 377}, "notes_on_the_results": {"notes": ["By their coarse meshes of k-points, the list's energies can be several meV off.", "Spins are opposed in all of the Ni–Ni pairs at 3.71 Å. The spins form alternating (001) layers, 3.7 Å apart.", "This is the lowest state found from seven collinear starts. The list's distances and energies, per Ni, are from rougher runs with fewer k-points, on the structure relaxed from parallel spins. With the two compared states relaxed and with the full k-points, this state lies 9.8 meV per Ni below parallel spins. The list leaves out further states, from 0.0 up."]}}